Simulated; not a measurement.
{"formula": "Tb3In5S12", "space_group": "P2_1/m", "property": "electric field gradients and quadrupole couplings", "method": {"name": "r²SCAN", "program": "our DFT code", "known_error": "In our tests on 74 crystals, 83 quadrupole couplings of various elements lay typically 10% from the measured ones, and within 25% four times in five, though small ones can be far off."}, "notes": ["The gradients are for atoms at rest. Vzz is the tensor's principal value of largest size. A coupling is the size of eQVzz/h, for the isotope's tabulated quadrupole moment Q (Stone, IAEA, INDC(NDS)-0833, 2021). A site's number counts its element's sites in the structure's order.", "Spin–orbit coupling is left out, which can move the gradients at and beside In. In our tests it moved some heavy elements' by next to nothing, and Bi's in Bi₂Se₃ by over half.", "Any hyperfine field from the 4f moments of Tb is left out.", "The remaining notes are on the crystal's structure and ground state.", "Tb is calculated as trivalent, with its 4f electrons held in the core, so their moment and levels are left out. Its PAW file is pslibrary's, regenerated with an added f projector that was set by agreement with VASP.", "The gap in r²SCAN is typically 20 to 30% too narrow, by our tests."], "caution": "Some of these results are doubtful; see the notes after them.", "structure": {"cell": {"a": 10.963, "b": 3.893, "c": 21.336, "beta": 96.05}, "sites": [["Tb", "2e", 0.0288, 0.25, 0.412], ["Tb", "2e", 0.7131, 0.25, 0.7148], ["Tb", "2e", 0.914, 0.25, 0.2348], ["In", "2e", 0.2399, 0.25, 0.9413], ["In", "2e", 0.3512, 0.25, 0.6667], ["In", "2e", 0.5443, 0.25, 0.1744], ["In", "2e", 0.6506, 0.25, 0.527], ["In", "2e", 0.8339, 0.25, 0.8859], ["S", "2e", 0.0603, 0.25, 0.8596], ["S", "2e", 0.1354, 0.25, 0.038], ["S", "2e", 0.1643, 0.25, 0.2103], ["S", "2e", 0.2789, 0.25, 0.3876], ["S", "2e", 0.2919, 0.25, 0.7828], ["S", "2e", 0.4215, 0.25, 0.5526], ["S", "2e", 0.4866, 0.25, 0.2901], ["S", "2e", 0.6074, 0.25, 0.8422], ["S", "2e", 0.6205, 0.25, 0.0623], ["S", "2e", 0.7979, 0.25, 0.349], ["S", "2e", 0.8752, 0.25, 0.5085], ["S", "2e", 0.9635, 0.25, 0.6843]], "relaxed_in": "r²SCAN", "starting_structure": "a measured one from the Crystallography Open Database"}, "values": {"sites": {"Tb1": {"Vzz_1e21_V_per_m2": null}, "Tb2": {"Vzz_1e21_V_per_m2": null}, "Tb3": {"Vzz_1e21_V_per_m2": null}, "In1": {"Vzz_1e21_V_per_m2": -2.85, "asymmetry": 0.45, "Vzz_axis": "at 51° to its shortest bond (to S)", "isotope": "115In", "quadrupole_coupling_size_MHz": 53.2, "highest_NQR_line_MHz": 8.72}, "In2": {"Vzz_1e21_V_per_m2": 3.18, "asymmetry": 0.9, "Vzz_axis": "at 52° to its shortest bond (to S)", "isotope": "115In", "quadrupole_coupling_size_MHz": 59.4, "highest_NQR_line_MHz": 9.21}, "In3": {"Vzz_1e21_V_per_m2": 3.81, "asymmetry": 0.72, "Vzz_axis": "at 52° to its shortest bond (to S)", "isotope": "115In", "quadrupole_coupling_size_MHz": 71.0, "highest_NQR_line_MHz": 11.3}, "In4": {"Vzz_1e21_V_per_m2": -6.66, "asymmetry": 0.3, "Vzz_axis": "along a (towards a neighbouring S)", "isotope": "115In", "quadrupole_coupling_size_MHz": 124, "highest_NQR_line_MHz": 20.6}, "In5": {"Vzz_1e21_V_per_m2": 3.54, "asymmetry": 0.47, "Vzz_axis": "at 53° to its shortest bond (to S)", "isotope": "115In", "quadrupole_coupling_size_MHz": 66.1, "highest_NQR_line_MHz": 10.8}, "S1": {"Vzz_1e21_V_per_m2": 8.2, "asymmetry": 0.84, "isotope": "33S", "quadrupole_coupling_size_MHz": 13.8, "highest_NQR_line_MHz": 7.64}, "S2": {"Vzz_1e21_V_per_m2": -10.9, "asymmetry": 0.38, "isotope": "33S", "quadrupole_coupling_size_MHz": 18.2, "highest_NQR_line_MHz": 9.33}, "S3": {"Vzz_1e21_V_per_m2": -3.46, "asymmetry": 0.41, "isotope": "33S", "quadrupole_coupling_size_MHz": 5.81, "highest_NQR_line_MHz": 2.98}, "S4": {"Vzz_1e21_V_per_m2": -6.85, "asymmetry": 0.29, "isotope": "33S", "quadrupole_coupling_size_MHz": 11.5, "highest_NQR_line_MHz": 5.82}, "S5": {"Vzz_1e21_V_per_m2": -1.59, "asymmetry": 0.52, "isotope": "33S", "quadrupole_coupling_size_MHz": 2.67, "highest_NQR_line_MHz": 1.39}, "S6": {"Vzz_1e21_V_per_m2": 2.74, "asymmetry": 0.62, "isotope": "33S", "quadrupole_coupling_size_MHz": 4.59, "highest_NQR_line_MHz": 2.44}, "S7": {"Vzz_1e21_V_per_m2": 2.44, "asymmetry": 0.88, "isotope": "33S", "quadrupole_coupling_size_MHz": 4.1, "highest_NQR_line_MHz": 2.3}, "S8": {"Vzz_1e21_V_per_m2": -7.87, "asymmetry": 0.57, "isotope": "33S", "quadrupole_coupling_size_MHz": 13.2, "highest_NQR_line_MHz": 6.95}, "S9": {"Vzz_1e21_V_per_m2": -8.11, "asymmetry": 0.04, "isotope": "33S", "quadrupole_coupling_size_MHz": 13.6, "highest_NQR_line_MHz": 6.81}, "S10": {"Vzz_1e21_V_per_m2": -6.95, "asymmetry": 0.55, "isotope": "33S", "quadrupole_coupling_size_MHz": 11.7, "highest_NQR_line_MHz": 6.12}, "S11": {"Vzz_1e21_V_per_m2": 6.88, "asymmetry": 0.21, "isotope": "33S", "quadrupole_coupling_size_MHz": 11.5, "highest_NQR_line_MHz": 5.81}, "S12": {"Vzz_1e21_V_per_m2": -2.18, "asymmetry": 0.06, "isotope": "33S", "quadrupole_coupling_size_MHz": 3.65, "highest_NQR_line_MHz": 1.83}}}, "ground_state": {"method": "r²SCAN", "program": "our DFT code", "energy_above_hull_meV_per_atom": 6, "magnetic_order_without_4f_moments": "none"}, "notes_on_the_results": {"notes": ["In 10²¹ V/m², Vzz comes out as −8.13 (asymmetry 0.58) at Tb1, −4.85 (asymmetry 0.91) at Tb2 and −8.04 (asymmetry 0.82) at Tb3. That isn't given as a value, since the 4f electrons are frozen as a round shell, which leaves out their own gradient.", "By Löwdin's projections, In3's p orbital along the axis of Vzz holds 0.50 electrons, and the two across it 0.52 each on average; In4's p orbital along the axis of Vzz holds 0.53 electrons, and the two across it 0.50 each on average; In5's p orbital along the axis of Vzz holds 0.49 electrons, and the two across it 0.51 each on average. These counts move charge from anions to cations, so they compare only between sites with like neighbours, and to about 0.03 electron. In our tests an imbalance of under 0.2 electron followed the gradient poorly.", "Where the asymmetry is near 1, Vzz's sign and axis say little."]}, "run_times": {"this_property": ["Our DFT code, r²SCAN single point with electric field gradients (40 atoms, 48 k-points): 28 s on 16 vCPUs (AMD EPYC).", "Our DFT code, r²SCAN single point (40 atoms, 48 k-points): 41 s on 16 vCPUs (AMD EPYC).", "Together these used 18 vCPU-minutes."]}}